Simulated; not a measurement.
{"formula": "La2O2(SO4)", "space_group": "C2/c", "property": "Seebeck coefficient against doping and temperature", "of": {"carriers": "electrons"}, "method": {"name": "Boltzmann equation at a constant relaxation time, on HSE06's bands with spin–orbit coupling, as our own script fitted them to its levels and r²SCAN's", "program": "The DFT code and BoltzTraP2 26.3.1"}, "notes": ["BoltzTraP2 interpolated the bands from 235 k-points that symmetry leaves distinct, and misses further points near the edges by about 3 meV.", "Each mass is that of one parabolic band with as many electrons and the same conductivity or Seebeck coefficient.", "The values without an axis are for grains of all orientations side by side. In so low a symmetry the axes are the conductivity's principal ones, which are found anew at each doping and temperature.", "While one sign of carrier conducts, the coefficient depends on how the relaxation time changes with energy, and not on its length. The second set of values has scattering in proportion to the density of states, which in doped crystals missed measurements by more, nearly always falling short, and sometimes had the wrong sign.", "Doping only moves the Fermi level in the static crystal's bands, which is crude at 10²¹ per cm³. Phonon drag and polarons are left out, and whether the crystal can be so doped or so heated isn't calculated.", "The remaining notes are on the crystal's structure and ground state.", "The gap in r²SCAN is typically 20 to 30% too narrow, by our tests."], "caution": "Some of these results are doubtful; see the notes after them.", "values": {"net_doping_per_cm3": [1e+18, 1e+19, 1e+20, 1e+21], "seebeck_coefficient_microvolt_per_K": {"300 K": [-513, -320, -164, -122], "600 K": [-718, -521, -334, -187], "900 K": [-797, -599, -403, -220]}, "seebeck_coefficient_with_scattering_by_density_of_states_microvolt_per_K": {"300 K": [-440, -247, -78, 53], "600 K": [-579, -381, -190, -31], "900 K": [-661, -463, -267, -90]}, "seebeck_coefficient_by_axis_microvolt_per_K": {"best conducting": {"300 K": [-536, -344, -196, -150], "600 K": [-753, -555, -366, -203], "900 K": [-812, -614, -417, -226]}, "second": {"300 K": [-500, -306, -144, -99], "600 K": [-692, -495, -309, -174], "900 K": [-787, -589, -394, -218]}, "third": {"300 K": [-503, -308, -144, -86], "600 K": [-683, -486, -299, -161], "900 K": [-774, -576, -381, -205]}}, "conductivity_over_relaxation_time_1e18_per_ohm_m_s": {"300 K": [0.024, 0.24, 2.0, 9.7], "600 K": [0.012, 0.12, 1.1, 8.8], "900 K": [0.0087, 0.087, 0.85, 7.6]}, "conductivity_over_relaxation_time_by_axis_1e18_per_ohm_m_s": {"best conducting": {"300 K": [0.025, 0.25, 2.3, 15], "600 K": [0.017, 0.17, 1.6, 14], "900 K": [0.014, 0.14, 1.4, 13]}, "second": {"300 K": [0.024, 0.24, 1.9, 7.2], "600 K": [0.01, 0.1, 0.92, 6.4], "900 K": [0.0066, 0.066, 0.64, 5.5]}, "third": {"300 K": [0.023, 0.23, 1.8, 6.6], "600 K": [0.0094, 0.094, 0.86, 5.7], "900 K": [0.0059, 0.059, 0.57, 4.7]}}, "fermi_level_above_the_conduction_band_bottom_eV": {"300 K": [-0.09, -0.02, 0.05, 0.14], "600 K": [-0.27, -0.15, -0.03, 0.1], "900 K": [-0.5, -0.32, -0.14, 0.05]}, "conductivity_mass_in_electron_masses": {"300 K": [1.2, 1.2, 1.4, 2.9], "600 K": [2.3, 2.3, 2.5, 3.2], "900 K": [3.2, 3.2, 3.3, 3.7]}, "seebeck_mass_in_electron_masses": {"300 K": [1.2, 1.2, 1.5, 4.6], "600 K": [2.8, 2.9, 3.1, 4.3], "900 K": [3.5, 3.5, 3.6, 3.8]}, "highest_power_factor_over_relaxation_time_1e10_W_per_m_K2_s": {"300 K": 14, "600 K": 31, "900 K": 37}, "doping_at_that_power_factor_per_cm3": {"300 K": 1e+21, "600 K": 1e+21, "900 K": 1e+21}, "seebeck_coefficient_at_that_power_factor_microvolt_per_K": {"300 K": -122, "600 K": -187, "900 K": -220}, "gap_of_these_bands_eV": 6.79}, "structure": {"cell": {"a": 14.409, "b": 4.288, "c": 8.389, "beta": 107.05}, "sites": [["La", "8f", 0.1673, 0.0057, 0.0836], ["S", "4e", 0, 0.442, 0.25], ["O", "8f", 0.001, 0.2387, 0.3941], ["O", "8f", 0.0888, 0.3657, 0.7931], ["O", "8f", 0.2473, 0.4869, 0.6236]], "relaxed_in": "r²SCAN", "starting_structure": "a calculated one from the Materials Project"}, "ground_state": {"method": "r²SCAN", "program": "dft", "energy_above_hull_meV_per_atom": 0, "magnetic_order": "none"}, "notes_on_the_results": {"notes": ["The bands are r²SCAN's, corrected by a fit to HSE06's own levels at 61 k-points. Near the edges the fit misses a point that is left out of it by about 27 meV, on average.", "The bands have a gap of 6.79 eV, against a gap of 5.30 eV in r²SCAN with spin–orbit coupling. HSE06 places f bands only roughly, so these results would be unreliable if the narrow f bands of La lay near a band edge, which this calculation doesn't tell.", "Within 0.3 eV of their bottom, the conduction bands have minima at Γ (one valley), at the zone-boundary point k = (0.5, 0.5, 0) (one valley, 0.14 eV higher) and at Γ (one valley, shared by 2 bands, 0.17 eV higher). Here k is in the reciprocal axes of the conventional cell. Near the conduction band's bottom the fit misses one of HSE06's own levels by 94 meV, so a valley there may be only the fit's, and the electrons' masses and coefficients may be well off. Valleys with a barrier of under 15 meV between them count as one.", "The highest power factor is sought among the dopings of 10¹⁷ to 10²¹ per cm³ that give the coefficient the carriers' own sign, and leave the Fermi level within 0.5 eV of the gap. At 300, 600 and 900 K it is still rising at one of those limits."], "on_the_method": {"known_error": "In our only tests with gaps over 1 eV in r²SCAN, on three oxides and TiCoSb, whose gaps reach 2.2 eV, it fell short of all 14 measured coefficients, typically by a third."}}, "run_times": {"this_property": ["r²SCAN+SOC single point with band energies, 5 runs (18 atoms, 36 k-points): from 12 s (bands at 7 k-points) to 39 s (bands at 89 k-points) on 16 vCPUs (AMD EPYC), summing to 2.4 min.", "Gaussian-process model of a hybrid's correction to the bands, 5 runs: 2 to 4 s each on 4 vCPUs (AMD EPYC), summing to 14 s.", "HSE06+SOC single point with band energies, 4 runs (18 atoms, 16 k-points, light settings): from 2.3 min (bands at 12 k-points) to 3.0 min (bands at 18 k-points) on 16 vCPUs (AMD EPYC), summing to 10 min.", "BoltzTraP2, band interpolation and Boltzmann transport (18 atoms, 22 bands, 235 irreducible k-points): 6 s on 4 vCPUs (AMD EPYC).", "BoltzTraP2, band interpolation and search for valleys (18 atoms, 22 bands, 235 irreducible k-points): 2 s on 4 vCPUs (AMD EPYC).", "Together these used 3.3 vCPU-hours."]}}